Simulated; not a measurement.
{"formula": "BiTaO4", "space_group": "Pnna", "property": "point defect", "of": {"defect": "interstitial Ta"}, "method": {"name": "r²SCAN supercell at one k-point, searched from several starting structures in PBEsol, relaxed in VASP, given its energies by single points in our DFT code, corrected for its size, and set against HSE06's band edges", "program": "VASP 6.6.1 for the supercells' structures, with our DFT code for their energies, our DFT code for the band edges and the permittivity, and pydefect 0.10.1 for the correction", "known_error": "This sort of defect wasn't checked systematically, but donors' levels deeper than 0.1 eV were 0.4 eV from measured ones on average, and anion vacancies' 0.6 eV; formation energies were 0.5 eV off for Schottky and Frenkel pairs, nearly all in halides, and a like calculation of neutral oxygen vacancies was 0.8 eV off. All those tests but the oxygen vacancies' had VASP's energies for the supercells, and not our DFT code's. The cells weren't relaxed again in our DFT code, which would usually change the energies only slightly. A capture's relaxation and emission peak are more sensitive to that."}, "notes": ["Charges from +5 to +1 were calculated, in a supercell of 96 atoms whose images lie 11.3 Å apart. There, at one mean-value k-point, away from Γ, VASP relaxed 13 defect structures with PBEsol, and then, with r²SCAN, the best at each charge that the defect held. A relaxation stops, often at its first step in the second functional, once it is predicted to gain under 4 meV more in the first or 8 meV in the second, and that gain is counted. One that runs out of steps may have up to 50 meV left. The size correction (after Kumagai and Oba) uses a static permittivity of 30 to 112 by axis.", "Each charge's spin was chosen at a k-point that splits degenerate levels, and in PBEsol unless another came close there, so a higher one may be the true one. Only its likeliest places were calculated, so a lower one may have been missed. Only the nearest neighbours are listed, so longer bonds may be left out. In such a compound of Bi and Ta, HSE06's gap may be too wide as well as too narrow, and the levels' depths err with it. The edges' error also passes into the formation energies of charged states, and of those with a shallow or localised carrier.", "The remaining notes are on the crystal's structure and ground state.", "With spin–orbit coupling a gap in r²SCAN is usually too narrow, so it needn't be nearer the real one than the gap without."], "caution": "Some of these results are doubtful; see the notes after them.", "values": {"host_band_gap_eV": 4.45, "stable_charges": [5, 1], "further_charges_may_be_stable": true, "transition_levels": [{"charges": "+5/+1", "above_valence_band_eV": 3.1, "below_conduction_band_eV": 1.36}], "formation_energy_with_fermi_level_at_valence_band_top_eV": {"+5": -10.13, "+4": -6.73, "+3": -3.79, "+2": -0.6, "+1": 2.25}, "formation_energy_with_fermi_level_in_mid_gap_eV": 1.0, "growth_for_these_energies": {"favours_the_defect": "most", "chemical_potentials_from_elements_at_0_K_eV": {"Ta": -4.69}, "in_equilibrium_with": ["elemental Bi", "solid BiTa₇O₁₉ from the Materials Project"]}, "opposite_growth": {"chemical_potentials_from_elements_at_0_K_eV": {"Ta": -8.53}, "in_equilibrium_with": ["O₂ gas at 1000 K and 1 bar", "solid Bi₄Ta₂O₁₁ from the Materials Project"], "adds_to_formation_energy_eV": 3.84}, "capture_of_a_carrier": {"charge_before": 1, "captures": "hole", "zero_phonon_line_eV": 2.85, "relaxation_energy_eV": 0.56, "mean_phonon_energy_meV": 58, "huang_rhys_factor": null, "classical_barrier_to_nonradiative_capture_eV": null, "emission_peak_if_radiative_eV": 2.29, "emission_width_at_300_K_eV": 0.47}}, "structure": {"cell": {"a": 5.66, "b": 11.801, "c": 4.985}, "sites": [["Bi", "4c", 0.25, 0, 0.2209], ["Ta", "4d", 0.6361, 0.25, 0.25], ["O", "8e", 0.0849, 0.0977, 0.9123], ["O", "8e", 0.1435, 0.6959, 0.0058]], "relaxed_in": "r²SCAN", "starting_structure": "a measured one from the Crystallography Open Database"}, "ground_state": {"method": "r²SCAN", "program": "our DFT code", "energy_above_hull_meV_per_atom": 0, "magnetic_order": "none"}, "notes_on_the_results": {"notes": ["Aligned by the mean electrostatic potential, HSE06's valence-band top lies 0.67 eV below r²SCAN's, and its conduction-band bottom 0.28 eV above r²SCAN's, whose gap is 3.50 eV with the supercell's settings. These values leave out spin–orbit coupling, which narrows the ground state's gap by 0.27 eV. Unless it is said below, a deep level stays put while those edges move, so its depth changes by that edge's shift.", "The formation energies and levels are from single points in our DFT code with r²SCAN, at the same k-point, on the structures that VASP relaxed: the perfect cell's and the defect's at charges of +5, +4, +3, +2 and +1. The elements' energies are our DFT code's too, as the chemical potentials are. The structures, the spins, the orbitals that decide which states count, the band masses and the relaxation that follows a capture are VASP's. So are r²SCAN's own gap and band edges above, and the energy by which the perfect crystal traps a carrier, which therefore compares only roughly with the energies here.", "The level (+5/+1) takes more than one electron at once (negative U), and there the charge +4 lies 0.31 eV higher, +3 lies 0.15 eV higher and +2 lies 0.24 eV higher. It isn't known whether the defect can turn negative.", "At a charge of +1, it has 4 O at 1.84 to 2.02 Å, and 2 Bi atoms have moved 0.8 to 1.0 Å away from it. At a charge of +5, it has 6 O at 1.89 to 2.20 Å, and one Bi atom has moved 0.8 Å away from it.", "At a charge of +3 it or the atoms near it can rearrange, but the best such structure that was found misses being stable by 0.15 eV where it comes nearest: it has 6 O at 1.87 to 2.25 Å, and one Bi atom has moved 1.0 Å away from it.", "From its element at 0 K, whatever else that would form, it costs 4.69 eV less.", "At a charge of +1 the defect can capture a hole from the valence-band top, which frees 2.85 eV. The atoms then move, by 5.3 amu^½ Å in mass-weighted distance, and give 0.56 eV to phonons, so the emission peaks at 2.29 eV. Of that relaxation, 0.27 eV is the correction for the cell's size, mostly for the ions' polarisation beyond it. The motion and its forces are only those within the cell. By the forces that set off that motion, the phonons' mean energy is 58 meV. That makes the band 0.43 eV wide at half its height in the cold, and 0.47 eV at 300 K. The classical barrier to capture and the Huang–Rhys factor are too sensitive to the small forces that were left on the initial structure to be given. Any error in HSE06's gap passes into these energies. This capture is at the level (+2/+1), 2.85 eV above the valence-band top and 1.60 eV below the conduction-band bottom. That isn't among the levels above, since the state at a charge of +2 misses being stable by 0.24 eV where it comes nearest. In that state, with one unpaired electron and 56% of the atoms' spin on two Bi, it has 4 O at 1.85 to 2.04 Å, and 2 Bi atoms have moved 0.9 Å away from it. Stiff modes rule the phonons' mean energy, and far softer ones the atoms' motion, so a Huang–Rhys factor made from that energy couldn't be trusted. This isn't the light of a transition within Ta's own d or f shells, which wasn't calculated. The hole is taken from its band's edge, though by this method it first traps itself in this crystal, by 0.42 eV, which would lower the zero-phonon line by as much. In our tests in GaN, this method's emission peaks were 0.15 to 0.9 eV too low.", "Where Ta has a partly filled d or f shell, its levels are less sure, since r²SCAN misplaces such a shell. At a charge of +5 the correction for the cell's size is 1.4 eV. It takes the charge as a point, and hasn't been tested here at so high a charge, so what rests on that state is less sure than usual.", "These further numbers aren't settled. With a calculated band mass of 0.94 free-electron masses, a hydrogen-like model would bind the electron at a charge of 0 by under 0.01 eV.", "No charge more negative than +1 was calculated. The defect may rearrange again to take more carriers, so which of those are stable isn't known.", "These numbers aren't settled, and are only for information. With the Fermi level at the valence-band top, the formation energy came out at 6.69 eV or less at a charge of 0. A bound isn't a run's energy, but that of the next charge with a weakly bound carrier added.", "O₂ is taken as no richer than at 1000 K and 1 bar, and all else is at 0 K. With the Fermi level less than 2.03 eV above the valence-band top its energy is below zero, so it would form until it had pushed the Fermi level back.", "The remaining notes are on the crystal's structure and ground state.", "Without spin–orbit coupling, a wide gap in r²SCAN of an oxide of Bi is typically within about 10% of the measured edge of absorption."]}, "run_times": {"this_property": ["Our DFT code, r²SCAN single point, 7 runs: from 12 s (24 atoms, 24 k-points) to 3.8 min (97 atoms, 1 k-point, spin-polarised, charged cell) on 4 vCPUs, summing to 15 min.", "Our DFT code, HSE06 single point with band energies (24 atoms, 18 k-points, bands at 3 k-points): 68 s on 16 vCPUs (AMD EPYC).", "Our DFT code, r²SCAN single point with band energies (24 atoms, 64 k-points, bands at 4 k-points): 22 s on 4 vCPUs (AMD EPYC).", "Our DFT code, r²SCAN DFPT Γ-point phonons, permittivity and Born charges with their ground state (24 atoms, 24 k-points, further k-points of its own for the field's response): 68 s on 16 vCPUs (AMD EPYC).", "Our DFT code, r²SCAN DFPT Γ-point phonons with their ground state (24 atoms, 120 k-points): 2.3 min on 16 vCPUs (AMD EPYC).", "pydefect, finite-size charge corrections, 20 runs: 2 to 4 s each on 4 vCPUs (Intel Xeon), summing to 54 s.", "Its runs, timed or not, include those on the perfect crystal, and any on an element, but not those behind its hull of competing phases."]}}